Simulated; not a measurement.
{"formula": "Ba2FeZrO6", "space_group": "Fm-3m", "property": "magnetic moments under pressure", "method": {"name": "r²SCAN+U (U = 2.5 eV on Fe), from cells of slightly less and more volume with the shape and atoms relaxed, at 0 K", "program": "dft", "known_error": "In our tests of r²SCAN on three strongly magnetic metals, the net moment's fall with pressure was within 12% of the measured one in two of them, but three times too small in YFe₂, and in 29 crystals whose d ln m/d ln V was 1 or more, another meta-GGA found no magnetic order in half, and typically differed by a factor of two in the rest."}, "notes": ["The remaining notes are on the crystal's structure and ground state.", "r²SCAN+U can choose the wrong magnetic order, or give one to a crystal that really has none."], "caution": "The crystal's structure or ground state is in some doubt; see the notes after the results.", "structure": {"cell": {"a": 8.155}, "sites": [["Ba", "8c", 0.25, 0.25, 0.25], ["Fe", "4a", 0, 0, 0], ["Zr", "4b", 0.5, 0.5, 0.5], ["O", "24e", 0.2433, 0, 0]], "relaxed_in": "r²SCAN+U (U = 2.5 eV on Fe)", "starting_structure": "a calculated one from the Alexandria database"}, "values": {"log_moment_slope_with_log_volume": null, "hydrostatic_bulk_modulus_GPa": null}, "ground_state": {"method": "r²SCAN+U", "program": "dft", "energy_above_hull_meV_per_atom": 48, "magnetic_order": "antiferromagnetic"}, "notes_on_the_results": {"notes": ["Under pressure the cell's shape doesn't follow smoothly, so the numbers that follow may be far off, and don't count as results. With 2% less and more volume (steps of 0.02 in ln V), and the shape and atoms relaxed, in the same magnetic order, the pressure changes by +3.18 and −2.89 GPa, which is a bulk modulus of 152 GPa. The integral of the spin density's size, which is 0.44 μB per atom, changes by −0.83% when squeezed and by +0.83% when stretched, so d ln m/d ln V is 0.41.", "The remaining notes are on the crystal's structure and ground state.", "The Fe ions lie on a symmetry axis and, by a rough count from the net moment, may have their d level partly filled, and no run started from a Jahn–Teller distortion that alternates from ion to ion. So r²SCAN+U could have missed a gap that needs such a distortion, or an order of the orbitals or charges.", "The crystal comes out as a metal with its U, which suits insulators: a U favours moments, and an order of charges or orbitals that would open a gap can be missed."]}, "run_times": {"this_property": ["r²SCAN+U relaxation in a fixed cell, 7 runs (20 atoms, 360 k-points, spin-polarised): from 25 s (3 steps) to 47 s (4 steps) on 16 vCPUs (AMD EPYC), summing to 3.5 min."]}}